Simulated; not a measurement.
{"formula": "ZrCoP", "space_group": "Pnma", "property": "plasma frequency and Fermi velocity", "method": {"name": "r²SCAN", "program": "The DFT code and BoltzTraP2 26.3.1", "known_error": "In our tests on 28 metals, its plasma frequencies missed the measured ones by 13% in the median and were mostly too high, most of all in the magnets Fe and FeSn, at 1.7 and 2.6 times the measured."}, "notes": ["BoltzTraP2 interpolated the bands from 1456 irreducible k-points. The sums over the Fermi surface are at 300 K, without spin–orbit coupling. The plasma frequency is Drude's, unscreened. All electrons are taken to have one mean free path λ, which isn't calculated. Correlations that make electrons heavier are left out."], "caution": "Some of these results are doubtful; see the notes after them.", "structure": {"cell": {"a": 6.317, "b": 3.685, "c": 7.108}, "sites": [["Zr", "4c", 0.0174, 0.25, 0.1844], ["Co", "4c", 0.1369, 0.25, 0.5605], ["P", "4c", 0.2759, 0.25, 0.8889]], "relaxed_in": "r²SCAN", "starting_structure": "a calculated one from the Materials Project"}, "values": {"plasma_frequency_eV": 1.0, "rms_fermi_velocity_1e5_m_per_s": 2.21, "resistivity_times_mean_free_path_1e-16_ohm_m2": 124, "lowest_plasma_frequency_eV": 0.81, "highest_plasma_frequency_eV": 1.16, "resistivity_times_mean_free_path_along_best_axis_1e-16_ohm_m2": 91.8, "resistivity_times_mean_free_path_along_worst_axis_1e-16_ohm_m2": 182}, "ground_state": {"method": "r²SCAN", "program": "dft", "energy_above_hull_meV_per_atom": 0, "magnetic_order": "none"}, "notes_on_the_results": {"notes": ["The plasma frequency is 1.16 eV along b, 1.00 along c and 0.81 along a, with a root mean square of 1.00.", "The resistivity times λ is 91.8 × 10⁻¹⁶ Ω m² along b, 128 along c and 182 along a, with a harmonic mean of 124.", "A check of the slopes at some points suggests that the interpolation makes the plasma frequency about 4% too low.", "In this method it has few carriers, whose number rests on a slight overlap of the bands, so these figures are only rough."]}, "run_times": {"this_property": ["r²SCAN single point with band energies, 8 runs (12 atoms, 270 k-points): from 11 s (bands at 90 k-points) to 39 s (bands at 728 k-points) on 16 vCPUs (AMD EPYC), summing to 2.8 min.", "BoltzTraP2, band interpolation and Boltzmann transport, 4 runs (12 atoms, 6 bands): from 2 s (90 irreducible k-points) to 10 s (1,456 irreducible k-points) on 4 vCPUs (AMD EPYC), summing to 17 s.", "Together these used 45 vCPU-minutes."]}}